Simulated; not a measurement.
{"formula": "Nb3Pt", "space_group": "Pm-3n", "property": "surface energy and work function", "of": {"face": "(1 1 0)", "termination": "half a plane of Nb, with Nb at 0.91 Å and Pt at 1.83 Å beneath it as cut"}, "method": {"name": "r²SCAN on a slab", "program": "dft", "known_error": "In our r²SCAN tests, work functions were 0.2 eV too low on average and up to 0.7 (37 faces of 16 crystals), and five elements' mean surface energies within 21% of measurement; compounds' are untested."}, "notes": ["The surface stress is rough: in our test on one face of a metal, it went from 0.8 to 1.9 N/m with the mesh and the thickness.", "The cut leaves half of one plane on each side, and a face that ends in a whole plane can have very different values.", "The cut breaks 37.0 Nb–Nb (2.59 to 3.17 Å) and 21.2 Nb–Pt (2.89 Å) bonds per nm², for the two new faces together.", "The slab is bare and stoichiometric. A learned potential (PET-OMat) chose its cut and starting positions, from which r²SCAN relaxed it. A reconstruction may have been missed, and no other thickness was tried.", "The values leave out spin–orbit coupling."], "values": {"surface_energy_J_per_m2": 2.73, "work_function_eV": 3.99, "tensile_surface_stress_averaged_over_directions_N_per_m": 2.2, "outer_atoms_move_out_from_slab_middle_A": {"Nb": -0.25}}, "structure": {"cell": {"a": 5.171}, "sites": [["Nb", "6c", 0.25, 0, 0.5], ["Pt", "2a", 0, 0, 0]], "relaxed_in": "r²SCAN", "starting_structure": "a measured one from the Crystallography Open Database", "slab": {"atoms": 48, "thickness_A": 11.0, "surface_cell": {"a": 5.17, "b": 14.63, "gamma": 90.0}}}, "ground_state": {"method": "r²SCAN", "program": "dft", "energy_above_hull_meV_per_atom": 0, "magnetic_order": "none"}, "notes_on_the_results": {"notes": ["Another cut of this face gives 2.76 J/m², as the mean of its two sides."]}, "run_times": {"this_property": ["The learned potential PET-OMat, first guess at the structure, which DFT may not use (8 atoms): 10 s on 4 vCPUs (AMD EPYC).", "The learned potential PET-OMat, screening and relaxations of candidate slabs, 3 runs (at most 112 atoms): from 44 s (1 face) to 3.0 min (8 faces) on 16 vCPUs (AMD EPYC), summing to 4.7 min.", "r²SCAN relaxation in a fixed cell, 6 runs (cell with vacuum): from 2.2 min (24 atoms, 35 k-points, 7 steps) to 19 min (48 atoms, 21 k-points, 7 steps) on 16 vCPUs, summing to 49 min.", "r²SCAN single point, 9 runs: from 12 s (16 atoms, 832 k-points) to 12 min (64 atoms, 40 k-points, cell with vacuum) on 16 vCPUs (AMD EPYC), summing to 24 min.", "r²SCAN single point, 3 runs (8 atoms): from 20 s (1,573 k-points) to 68 s (1,584 k-points) on 4 vCPUs (AMD EPYC), summing to 2.4 min.", "Together these used 21 vCPU-hours.", "These runs were for 6 cuts of its faces together."]}}